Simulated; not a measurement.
{"formula": "Cs5Au2", "space_group": "C2/c", "property": "magnetic ground state among collinear orders", "method": {"name": "r²SCAN", "program": "dft", "known_error": "On metals with no moment on V to Ni or in an f shell in our tests, it told rightly whether a magnet has a net moment or is an antiferromagnet in 4 of 7, gave moments to 7 of 18 that have no magnetic order, and made weak magnets' moments several times too large. Its competing phases and elements may have used any of our builds. Put on one zero, their energies agreed within 0.13 meV per atom in nine of ten, but about one magnetic run in fifty ended in another state."}, "notes": ["The values with spin–orbit coupling rest on a further run, with no atom moved and the spins started along c. All the others leave it out."], "caution": "Some of these results are doubtful; see the notes after them.", "values": {"magnetic_order": "ferromagnetic", "kind_of_order_is_decided_in_this_method": true, "net_moment_μB_per_formula_unit": 0.49, "magnetisation_T": 0.014, "spin_polarisation_at_fermi_level_percent": -12, "with_spin_orbit": {"net_spin_moment_μB_per_formula_unit": 0.41}, "without_it_on_the_same_k_points": {"net_spin_moment_μB_per_formula_unit": 0.46}, "list_of_orders": [{"order": "parallel spins", "energy_meV_per_magnetic_atom": 0}, {"order": "no moments", "energy_meV_per_magnetic_atom": 6.5}]}, "structure": {"cell": {"a": 19.73, "b": 8.699, "c": 9.813, "beta": 96.64}, "sites": [["Cs", "4e", 0, 0.0639, 0.25], ["Cs", "8f", 0.0836, 0.3893, 0.917], ["Cs", "8f", 0.2185, 0.0745, 0.3318], ["Au", "8f", 0.1032, 0.2158, 0.5804]], "relaxed_in": "r²SCAN", "starting_structure": "a calculated one from the Alexandria database"}, "ground_state": {"method": "r²SCAN", "program": "dft", "energy_above_hull_meV_per_atom": 29}, "notes_on_the_results": {"notes": ["By their coarse meshes of k-points, the list's energies can be several meV off.", "The polarisation is averaged over about 0.1 eV, and is negative since it favours the minority spin.", "The moment lies between the atoms. DFT often gives a metal weak moments that the real one lacks, so this one's may not be real.", "This is the lowest state found from seven collinear starts. The list's distances and energies, per Au, are from rougher runs with fewer k-points, on the structure relaxed from parallel spins. With the two compared states relaxed and with the full k-points, the best other state lies 8.6 meV per Au higher. Most of the moment lies outside the spheres of the atoms that count as magnetic, so these energies aren't couplings between those atoms' spins."]}}